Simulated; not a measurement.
{"formula": "CoSb2O6", "space_group": "P321", "property": "electric field gradients and quadrupole couplings", "method": {"name": "r²SCAN+U (U = 2.3 eV on Co)", "program": "dft", "known_error": "In our tests on 74 crystals, none a known magnet or with a U, 83 quadrupole couplings lay typically 10% from the measured ones, but small ones can be far off, and in four salts with nearly degenerate d orbitals Fe's Mössbauer splittings were mostly 1.6 to 3 times too large."}, "notes": ["The gradients are for atoms at rest. Vzz is the tensor's principal value of largest size. A coupling is the size of eQVzz/h, for the isotope's tabulated quadrupole moment Q (Stone, IAEA, INDC(NDS)-0833, 2021). A site's number counts its element's sites in the structure's order.", "Spin–orbit coupling is left out, which can move the gradients at and beside Sb. In our tests it moved some heavy elements' by next to nothing, and Bi's in Bi₂Se₃ by over half.", "The gradients are those of the magnetic state, whose order, uneven filling of the orbitals or slight distortion can give a site a gradient or an asymmetry that the structure's symmetry forbids. Where it makes a site's atoms differ, the largest is given. An NQR line leaves out the hyperfine field of that order, which would split it.", "The remaining notes are on the crystal's structure and ground state.", "In our tests on oxides, the gap in r²SCAN with a U missed measured ones by 0.5 eV on average, and was about as often too wide as too narrow.", "r²SCAN+U can choose the wrong magnetic order, or give one to a crystal that really has none."], "caution": "Some of these results are doubtful; see the notes after them.", "structure": {"cell": {"a": 8.758, "c": 4.451}, "sites": [["Co", "1a", 0, 0, 0], ["Co", "2d", "1/3", "2/3", 0.4965], ["Sb", "3e", 0.3499, 0, 0], ["Sb", "3f", 0.684, 0, 0.5], ["O", "6g", 0.1068, 0.2298, 0.2378], ["O", "6g", 0.1037, 0.5638, 0.2541], ["O", "6g", 0.2152, 0.4368, 0.7394]], "relaxed_in": "r²SCAN+U (U = 2.3 eV on Co)", "starting_structure": "a calculated one from the Alexandria database"}, "values": {"sites": {"Co1": {"Vzz_1e21_V_per_m2": 11.4, "asymmetry": 0.0, "isotope": "59Co", "quadrupole_coupling_size_MHz": 116, "highest_NQR_line_MHz": 24.8}, "Co2": {"Vzz_1e21_V_per_m2": 11.4, "asymmetry": 0.0, "isotope": "59Co", "quadrupole_coupling_size_MHz": 115, "highest_NQR_line_MHz": 24.7}, "Sb1": {"Vzz_1e21_V_per_m2": 3.18, "asymmetry": 0.14, "Vzz_axis": "at right angles to c", "isotope": "121Sb", "quadrupole_coupling_size_MHz": 41.8, "highest_NQR_line_MHz": 12.5}, "Sb2": {"Vzz_1e21_V_per_m2": 3.25, "asymmetry": 0.51, "Vzz_axis": "at right angles to c", "isotope": "121Sb", "quadrupole_coupling_size_MHz": 42.7, "highest_NQR_line_MHz": 12.2}, "O1": {"Vzz_1e21_V_per_m2": 12.5, "asymmetry": 0.88, "isotope": "17O", "quadrupole_coupling_size_MHz": 7.76, "highest_NQR_line_MHz": 2.09}, "O2": {"Vzz_1e21_V_per_m2": 12.8, "asymmetry": 0.85, "isotope": "17O", "quadrupole_coupling_size_MHz": 7.89, "highest_NQR_line_MHz": 2.14}, "O3": {"Vzz_1e21_V_per_m2": 12.6, "asymmetry": 0.89, "isotope": "17O", "quadrupole_coupling_size_MHz": 7.79, "highest_NQR_line_MHz": 2.09}}}, "ground_state": {"method": "r²SCAN+U", "program": "dft", "energy_above_hull_meV_per_atom": 77, "magnetic_order": "ferrimagnetic", "kind_of_order_is_decided_in_this_method": false}, "notes_on_the_results": {"notes": ["By Löwdin's projections, Sb1's p orbital along the axis of Vzz holds 0.57 electrons, and the two across it 0.58 each on average; Sb2's p orbital along the axis of Vzz holds 0.57 electrons, and the two across it 0.58 each on average. These counts move charge from anions to cations, so they compare only between sites with like neighbours, and to about 0.03 electron. In our tests an imbalance of under 0.2 electron followed the gradient poorly.", "Where the asymmetry is near 1, Vzz's sign and axis say little.", "The remaining notes are on the crystal's structure and ground state.", "The crystal lies 77 meV per atom above another structure of this formula, a measured one (COD 1530639) in space group P4_2/mnm.", "The magnetic order is undecided, since the lowest states are too close to rank with confidence.", "The gap depends on the order: in r²SCAN+U and on the same k-points, another state, with opposed spins and no net moment, has a gap that is 0.06 eV narrower.", "The electrons with a U may settle in several states, and this is the lowest that a search found in this cell."]}, "run_times": {"this_property": ["r²SCAN+U single point with electric field gradients (27 atoms, 180 k-points, spin-polarised): 1.8 min on 16 vCPUs (Intel Xeon).", "r²SCAN+U single point (27 atoms, 180 k-points, spin-polarised): 2.1 min on 16 vCPUs (Intel Xeon).", "Together these used 62 vCPU-minutes."]}}